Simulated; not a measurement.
{"formula": "MgFePt2", "space_group": "P4/mmm", "property": "electric field gradients and quadrupole couplings", "method": {"name": "r²SCAN", "program": "dft", "known_error": "These runs use the DFT code's usual PAW data, as the ground state did."}, "notes": ["The gradients are for atoms at rest. Vzz is the tensor's principal value of largest size. A coupling is the size of eQVzz/h, for the isotope's tabulated quadrupole moment Q (Stone, IAEA, INDC(NDS)-0833, 2021).", "Spin–orbit coupling is left out, which can move the gradients at and beside Pt. In our tests it moved some heavy elements' by next to nothing, and Bi's in Bi₂Se₃ by over half.", "We haven't compared a gradient at Pt with measurement, so the known error doesn't cover it.", "The gradients are those of the magnetic state, whose order, uneven filling of the orbitals or slight distortion can give a site a gradient or an asymmetry that the structure's symmetry forbids. Where it makes a site's atoms differ, the largest is given. An NQR line leaves out the hyperfine field of that order, which would split it.", "The remaining notes are on the crystal's structure and ground state.", "r²SCAN puts the magnetic metals Cr, Fe and Co too low in energy beside many of their compounds, so one that has been made can seem unstable, most of all where that element is among its competing phases.", "r²SCAN can give a metal moments that are too large, or that the real one lacks, and can choose the wrong order."], "caution": "Some of these results are doubtful; see the notes after them.", "structure": {"cell": {"a": 2.874, "c": 7.176}, "sites": [["Mg", "1a", 0, 0, 0], ["Fe", "1b", 0, 0, 0.5], ["Pt", "2h", 0.5, 0.5, 0.267]], "relaxed_in": "r²SCAN", "starting_structure": "a calculated one from the Alexandria database"}, "values": {"sites": {"Mg": {"Vzz_1e21_V_per_m2": -0.85, "asymmetry": 0.0, "isotope": "25Mg", "quadrupole_coupling_size_MHz": 4.07, "highest_NQR_line_MHz": 1.22}, "Fe": {"Vzz_1e21_V_per_m2": 1.84, "asymmetry": 0.0}, "Pt": {"Vzz_1e21_V_per_m2": 11.1, "asymmetry": 0.0, "Vzz_axis": "along c"}}}, "ground_state": {"method": "r²SCAN", "program": "dft", "energy_above_hull_meV_per_atom": 31, "magnetic_order": "antiferromagnetic", "kind_of_order_is_decided_in_this_method": false}, "notes_on_the_results": {"notes": ["By Löwdin's projections in the DFT code, Pt's d orbitals hold 9.21 electrons, and dxy + dx²−y² − (dxz + dyz)/2 − dz² is −0.10, with z along the axis of Vzz. These counts move charge from anions to cations, so they compare only between sites with like neighbours, and to about 0.03 electron. A positive imbalance makes Vzz more positive, but uneven p orbitals, which aren't counted, often outweigh it.", "The gradient at Pt is what is left of large parts that cancel.", "At Mg and Fe, a coarser mesh of k-points may change the gradient by up to a quarter, or by 0.04 × 10²¹ V/m² where it is small.", "The remaining notes are on the crystal's structure and ground state.", "The magnetic order is undecided, since the lowest states are too close to rank with confidence.", "Against the structure on which the magnetic orders were first compared, the lowest one's relaxation shifts atoms by up to 0.04 Å."]}, "run_times": {"this_property": ["r²SCAN single point with electric field gradients (8 atoms, 3,200 k-points, spin-polarised): 54 s on 16 vCPUs (Intel Xeon).", "r²SCAN single point with electric field gradients on a coarser k-mesh as a check (8 atoms, 1,728 k-points, spin-polarised): 2.6 min on 4 vCPUs (Intel Xeon).", "r²SCAN single point (8 atoms, 1,728 k-points, spin-polarised): 23 s on 16 vCPUs (AMD EPYC).", "Together these used 31 vCPU-minutes."]}}